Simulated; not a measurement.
{"material": "amorphous Ta₅₃Zr₄₇", "family": "amorphous metals", "design": {"base": "Ta", "second": "Zr", "second_percent": 47, "third": null, "third_percent": 0, "fourth": null, "fourth_percent": 0}, "nominal_atomic_percent": {"Ta": 53.0, "Zr": 47.0}, "method": "One cell of this glass, which learned potentials quenched from the melt and DFT then relaxed. One cell's values scatter about the glass's. So fast a quench leaves more disorder than a real glass has, and the composition may really crystallise or unmix. VASP then calculated the cells in r²SCAN at one k-point, without spin. A cell counts as relaxed if no force is over 0.15 eV/Å. For the moduli, our DFT code relaxed the atoms of this cell further, to a tolerance of 0.01 eV/Å, in r²SCAN at one k-point, at VASP's volume and with spin treated as in VASP. No atom moved by more than 0.07 Å. Our DFT code then relaxed the atoms again under each of six strains, at ±1%. A cell gives no moduli if an atom then moves by over 0.15 Å. One k-point is coarse for a metal, so a finer mesh could move the moduli either way. The moduli are Voigt's averages, an upper bound. Neighbours are counted within the mean of their solid-angle shells, and their means are over the atoms. The mean bond length averages each kind of bond's median. The formation energy is from the elements' crystals and molecules, whose runs had their own cutoff and k-meshes, with no correction.", "check_against_measurements": {"summary": "Against measurements on amorphous metals, this method's mean error, and its root-mean-square error in a change, were: density 3% high and 9% (31 cases); Young's modulus 9% low and 17% (58 cases, and 2 with no value). Over amorphous materials of all sorts, they were 1% high and 2% for 50 bond lengths, and 1% high and 13% for 53 coordination numbers. No formation energy or thermal conductivity was compared. Magnetisations were compared almost only for alloys rich in Fe, Co and Ni. The spins start parallel, so a dilute alloy can keep a moment here and really be no ferromagnet, as Co₄₅Y₅₅ did, with 0.12 T. Moduli for which DFT relaxed the atoms under strain, as here, weren't compared with measurements. In those that were, a learned potential proposed how the atoms shift, which relaxes them less fully, and so gives stiffer values. So this record's method is probably further below measured moduli, on average, than that comparison shows.", "properties": {"density": {"bar": "missed, with an error in a change of 9%, against a bar of 5.5% and 80% for predicting no change", "least_change_taken_as_resolved": "10%"}, "Young's modulus": {"bar": "unchecked", "least_change_taken_as_resolved": "22%"}}}, "atoms_in_the_cell": {"Ta": 54, "Zr": 48}, "density_g_per_cm3": 11.166, "youngs_modulus_gpa": 64.946, "mean_coordination": 12.608, "mean_bond_length_angstrom": 3.11, "formation_energy_ev_per_atom": 0.186, "bulk_modulus_gpa": 126.759, "shear_modulus_gpa": 22.955, "failures": [], "structure_from_the_learned_potential": {"cubic_cell_side_angstrom": 12.855, "positions_angstrom": {"Ta": [[7.307, 5.596, 6.27], [12.041, 4.543, 12.036], [8.632, 10.543, 12.531], [3.688, 5.073, 1.391], [11.757, 7.284, 5.716], [5.084, 0.697, 10.73], [0.779, 11.782, 11.811], [11.609, 10.824, 8.514], [9.752, 2.102, 2.741], [6.516, 9.718, 4.055], [9.467, 1.255, 5.294], [1.294, 1.652, 6.248], [7.976, 0.304, 11.233], [2.562, 7.011, 3.221], [5.66, 3.398, 6.86], [1.037, 5.843, 1.072], [1.741, 8.946, 5.369], [2.738, 6.328, 9.388], [4.441, 2.875, 12.495], [9.96, 5.676, 7.453], [6.974, 2.982, 11.47], [8.992, 10.297, 3.126], [10.255, 7.563, 3.384], [2.904, 3.798, 7.109], [9.158, 4.838, 2.032], [2.795, 0.559, 0.324], [1.628, 11.722, 4.558], [4.44, 3.536, 9.611], [9.284, 8.17, 11.386], [3.234, 8.693, 7.687], [4.661, 8.313, 9.988], [12.118, 2.256, 4.448], [3.314, 9.655, 2.929], [6.475, 12.101, 8.541], [7.413, 6.413, 3.72], [8.511, 3.129, 7.037], [7.451, 2.409, 1.233], [9.896, 2.37, 12.765], [1.624, 1.181, 3.08], [5.209, 5.525, 11.256], [6.775, 0.811, 6.254], [6.904, 1.879, 8.94], [5.215, 7.54, 2.258], [9.072, 12.693, 1.158], [5.89, 0.172, 0.481], [4.013, 12.232, 2.721], [12.608, 5.976, 3.569], [1.776, 3.014, 0.866], [1.243, 11.452, 1.812], [2.334, 6.371, 6.149], [2.345, 4.62, 11.576], [6.428, 5.07, 1.327], [0.588, 6.797, 11.185], [10.327, 8.412, 8.173]], "Zr": [[8.801, 10.464, 9.445], [8.27, 7.922, 1.437], [3.382, 7.463, 12.579], [11.961, 12.731, 6.313], [4.566, 2.349, 2.376], [7.685, 7.426, 9.133], [0.592, 4.18, 9.244], [11.434, 9.964, 5.634], [4.74, 5.072, 4.432], [4.44, 11.185, 5.773], [0.027, 4.684, 6.257], [1.552, 11.176, 7.373], [8.662, 8.128, 5.76], [3.633, 10.719, 12.692], [7.121, 0.013, 3.416], [3.631, 11.347, 9.473], [6.189, 9.402, 7.578], [0.058, 8.931, 3.116], [6.49, 7.84, 12.197], [6.217, 10.371, 1.452], [4.851, 7.907, 5.2], [1.98, 3.971, 3.878], [10.83, 6.081, 10.007], [9.836, 2.868, 10.039], [12.185, 0.691, 1.131], [11.138, 10.332, 1.039], [4.958, 6.133, 7.835], [2.423, 1.637, 10.365], [11.222, 7.021, 0.586], [8.684, 5.318, 12.094], [7.411, 4.704, 9.208], [1.033, 8.946, 0.426], [0.288, 7.794, 8.14], [10.003, 4.655, 4.804], [11.338, 2.677, 7.399], [0.084, 0.397, 9.072], [11.148, 12.237, 3.512], [7.248, 3.247, 4.165], [9.425, 0.346, 8.24], [10.713, 12.453, 11.275], [3.995, 0.978, 7.832], [12.731, 1.976, 11.502], [3.975, 1.543, 4.993], [1.771, 9.388, 10.213], [11.977, 3.721, 1.923], [8.503, 11.204, 6.07], [6.208, 10.639, 11.01], [11.722, 9.382, 10.931]]}}, "structure_relaxed_by_dft": {"cubic_cell_side_angstrom": 12.815, "positions_angstrom": {"Ta": [[7.292, 5.5, 6.233], [12.093, 4.489, 12.143], [8.653, 10.556, 12.615], [3.728, 5.076, 1.345], [11.688, 7.251, 5.725], [5.049, 0.68, 10.691], [0.824, 11.787, 11.785], [11.532, 10.577, 8.292], [9.733, 2.247, 2.737], [6.454, 9.795, 4.075], [9.386, 1.051, 5.137], [1.32, 1.546, 6.309], [7.934, 0.297, 11.139], [2.495, 6.961, 3.3], [5.65, 3.326, 6.782], [1.069, 5.823, 1.132], [1.701, 8.95, 5.405], [2.748, 6.395, 9.448], [4.41, 2.917, 12.374], [10.079, 5.639, 7.496], [6.932, 2.963, 11.399], [8.978, 10.341, 3.123], [10.207, 7.613, 3.369], [2.86, 3.743, 7.127], [9.203, 4.983, 2.126], [2.881, 0.545, 0.297], [1.596, 11.762, 4.556], [4.465, 3.54, 9.495], [9.253, 8.253, 11.284], [3.226, 8.683, 7.691], [4.634, 8.36, 10.026], [12.143, 2.175, 4.474], [3.256, 9.597, 2.928], [6.385, 12.002, 8.479], [7.291, 6.405, 3.776], [8.542, 2.986, 6.95], [7.427, 2.469, 1.23], [9.866, 2.477, 12.717], [1.638, 1.191, 2.975], [5.185, 5.552, 11.179], [6.698, 0.641, 6.15], [6.875, 1.835, 8.858], [5.165, 7.535, 2.302], [9.13, 12.754, 1.188], [5.9, 0.19, 0.483], [4.081, 12.16, 2.731], [12.464, 6.03, 3.458], [1.808, 3.0, 0.801], [1.259, 11.426, 1.822], [2.338, 6.361, 6.243], [2.343, 4.623, 11.486], [6.415, 5.061, 1.42], [0.504, 6.805, 11.159], [10.139, 8.278, 8.214]], "Zr": [[8.77, 10.493, 9.366], [8.171, 7.926, 1.532], [3.322, 7.485, 12.551], [11.878, 12.664, 6.342], [4.563, 2.339, 2.354], [7.544, 7.316, 9.335], [0.567, 4.327, 9.142], [11.454, 9.958, 5.433], [4.675, 5.047, 4.464], [4.403, 11.156, 5.774], [0.067, 4.651, 6.071], [1.573, 11.182, 7.363], [8.633, 8.074, 5.727], [3.672, 10.664, 12.726], [7.056, 0.021, 3.326], [3.61, 11.322, 9.558], [6.251, 9.321, 7.559], [0.089, 8.915, 3.085], [6.452, 7.75, 12.239], [6.237, 10.311, 1.455], [4.809, 7.921, 5.214], [2.004, 3.924, 3.829], [10.74, 5.955, 10.128], [9.727, 2.796, 9.968], [12.209, 0.756, 1.017], [11.185, 10.399, 1.027], [4.932, 6.107, 7.793], [2.385, 1.679, 10.244], [11.154, 7.087, 0.585], [8.548, 5.323, 12.061], [7.421, 4.643, 9.061], [1.017, 8.891, 0.42], [0.256, 7.698, 8.169], [9.973, 4.624, 4.851], [11.379, 2.697, 7.395], [12.775, 0.236, 9.056], [11.229, 12.28, 3.423], [7.205, 3.219, 4.129], [9.359, 0.303, 8.209], [10.649, 12.471, 11.271], [4.021, 0.938, 7.802], [12.631, 2.027, 11.272], [3.917, 1.489, 4.969], [1.744, 9.399, 10.174], [12.057, 3.621, 2.025], [8.566, 11.087, 6.066], [6.312, 10.489, 10.972], [11.72, 9.443, 10.855]]}}, "run_times": ["tight r²SCAN relaxation in our DFT code, 6 runs (98 to 102 atoms): 58 to 281 s each on 16 vCPUs (AMD EPYC).", "r²SCAN relaxations in our DFT code at a strain of each sign, 19 runs (98 to 102 atoms): 80 to 385 s each on 16 vCPUs (AMD EPYC, Intel Xeon)."]}